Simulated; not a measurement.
{"formula": "MgSnP2", "space_group": "I-42d", "property": "surface energy and band edges", "of": {"face": "(1 1 0)", "termination": "MgSnP2, with MgSnP2 at 2.09 Å beneath it as cut"}, "method": {"name": "r²SCAN on a slab, with HSE06 for the band edges that are marked so", "program": "dft", "known_error": "In our tests on ten faces, ionisation energies were on average 0.4 eV off in HSE06 and 0.8 in r²SCAN, and up to 1.1 and 1.7 too low (MgO), and seven faces' affinities 0.3 and 0.4 eV off on average, and up to 0.9 and 1.2; the surface energy is untested."}, "notes": ["The band edges are the crystal's own, and leave out the face's states in the gap.", "The cut breaks 4.2 Mg–P (2.55 Å) and 4.2 Sn–P (2.52 Å) bonds per nm², for the two new faces together.", "The slab is bare and stoichiometric. A learned potential (PET-OMat) chose its cut and starting positions, from which r²SCAN relaxed it, with its middle held. A reconstruction may have been missed.", "The values leave out spin–orbit coupling.", "The remaining notes are on the crystal's structure and ground state.", "The gap in r²SCAN is typically 20 to 30% too narrow, by our tests."], "structure": {"cell": {"a": 5.901, "c": 11.496}, "sites": [["Mg", "4a", 0, 0, 0], ["Sn", "4b", 0, 0, 0.5], ["P", "8d", 0.2537, 0.25, 0.125]], "relaxed_in": "r²SCAN", "starting_structure": "a calculated one from the Materials Project", "slab": {"atoms": 40, "thickness_A": 20.9, "surface_cell": {"a": 7.1, "b": 7.1, "gamma": 108.0}}}, "values": {"surface_energy_J_per_m2": 0.8, "ionisation_energy_eV": 5.61, "electron_affinity_eV": 3.85, "ionisation_energy_hse06_eV": 5.84, "electron_affinity_hse06_eV": 3.75, "gap_at_face_eV": 1.32, "empty_surface_states_below_conduction_bottom_eV": 0.44, "tensile_surface_stress_averaged_over_directions_N_per_m": 0.5, "outer_atoms_move_out_from_slab_middle_A": {"P": {"least": 0.11, "greatest": 0.28}, "Mg": -0.36, "Sn": -0.43}}, "ground_state": {"method": "r²SCAN", "program": "dft", "energy_above_hull_meV_per_atom": 0, "magnetic_order": "none"}, "run_times": {"this_property": ["The learned potential PET-OMat, first guess at the structure, which DFT may not use (8 atoms): 10 s on 4 vCPUs (AMD EPYC).", "The learned potential PET-OMat, screening and relaxations of candidate slabs, 3 runs (at most 128 atoms): from 59 s (1 face) to 4.2 min (13 faces) on 16 vCPUs (AMD EPYC), summing to 6.3 min.", "r²SCAN relaxation in a fixed cell, 8 runs (cell with vacuum): from 18 s (24 atoms, 9 k-points, 7 steps) to 2.2 min (48 atoms, 6 k-points, 12 steps) on 16 vCPUs (AMD EPYC), summing to 7.4 min.", "r²SCAN single point, 10 runs: from 12 s (8 atoms, 54 k-points) to 3.3 min (8 atoms, 1,040 k-points) on 4 vCPUs (Intel Xeon), summing to 11 min.", "r²SCAN single point, 17 runs: from 12 s (16 atoms, 90 k-points) to 3.1 min (64 atoms, 40 k-points, cell with vacuum) on 16 vCPUs (AMD EPYC), summing to 14 min.", "r²SCAN single point with band energies, 4 runs (cell with vacuum): from 39 s (40 atoms, 9 k-points, bands at 20 k-points) to 1.9 min (64 atoms, 8 k-points, bands at 18 k-points) on 16 vCPUs (AMD EPYC), summing to 5.7 min.", "r²SCAN single point with band energies, 2 runs (8 atoms, bands at 1 k-point): 8 s (32 k-points) and 10 s (75 k-points) on 4 vCPUs (Intel Xeon).", "HSE06 single point with band energies (8 atoms, 75 k-points, bands at 3 k-points): 14 s on 16 vCPUs (AMD EPYC).", "HSE06 single point, 4 runs (cell with vacuum): from 1.9 min (24 atoms, 4 k-points) to 22 min (48 atoms, 6 k-points) on 16 vCPUs (AMD EPYC), summing to 51 min.", "Together these used 23 vCPU-hours.", "These runs were for 6 cuts of its faces together."]}}